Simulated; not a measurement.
{"formula": "RuAl", "space_group": "Pm-3m", "property": "relaxed structure and ground state", "method": {"name": "HSEsol", "program": "dft", "in_general": "The crystal is relaxed with density functional theory in a plane-wave PAW code, using HSEsol, a hybrid of PBEsol with a quarter of exact exchange at short range, with spin. DFT starts from a learned potential's guess (PET-MAD or PET-OMat) where that lies near the starting structure, and from the starting structure too where the guess goes far. A few collinear magnetic orders are tried wherever a moment survives, and the relaxation keeps the starting symmetry unless such an order lowers it. All this is at 0 K, for perfectly ordered crystals, without zero-point energy, spin–orbit coupling, a Hubbard U or long-range dispersion forces. Here r²SCAN relaxes each crystal first and searches its magnetic orders. HSEsol then relaxes it again on a coarser k-mesh, and its energy is corrected to the usual mesh by the change that r²SCAN shows between the two. In HSE06, where we tested it, that leaves an error of about 2 meV per atom in an insulator, and up to 20 in a metal. Where both functionals give a crystal no moments and a gap of over 0.15 eV, and r²SCAN shows that the coarser mesh displaces its structure, that is corrected in the same way.", "caveats": ["HSEsol keeps HSE06's screening length, which HSE06's authors chose partly by its agreement with 13 solids' measured band gaps."]}, "notes": ["HSEsol began from r²SCAN's result, and ran on a coarser k-mesh. Its energy is corrected to the usual mesh by the change that r²SCAN shows between the two, which in a metal leaves it uncertain by 5 to 20 meV per atom."], "structure": {"cell": {"a": 2.955}, "sites": [["Ru", "1a", 0, 0, 0], ["Al", "1b", 0.5, 0.5, 0.5]], "relaxed_in": "HSEsol", "starting_structure": "a measured one from the Crystallography Open Database", "before_relaxation": {"space_group": "Pm-3m", "cell": {"a": 2.992}, "sites": [["Ru", "1a", 0, 0, 0], ["Al", "1b", 0.5, 0.5, 0.5]]}}, "values": {"volume_Å3_per_atom": 12.91, "density_g_per_cm3": 8.24, "formation_energy_eV_per_atom": -0.81, "band_gap_eV": 0.0, "magnetic_order": "ferromagnetic", "net_spin_moment_μB_per_formula_unit": 0.18, "largest_atomic_spin_moment_μB": 0.19}, "measured": ["Measured at an unlisted temperature: a = 2.992 Å (Acta Metallurgica 41, 863, 1993; COD 1527371). The relaxed volume is 3.7% smaller."], "notes_on_the_results": {"notes": ["Relaxed RuAl: space group Pm-3m, 2 atoms in the primitive cell, 12.91 Å³ per atom, 8.24 g/cm³", "Neighbours: Ru has 8 Al at 2.56 Å and 6 Ru at 2.96 Å. Al has 8 Ru at 2.56 Å and 6 Al at 2.96 Å.", "Formation energy: −0.810 eV per atom, from hcp Ru (space group P6_3/mmc) and fcc Al (space group Fm-3m).", "Magnetism: ferromagnetic, with a net moment of 0.18 μB per formula unit (μ₀M = 0.083 T). The moments within atomic spheres, whose radii are about 0.4 of each atom's shortest bond and so grow with it, are Ru 0.19 μB. r²SCAN gives smaller moments or none. These came from a start with parallel high spins in HSEsol. Opposed spins of that size weren't tried, so they may lie lower.", "r²SCAN had relaxed the crystal to 13.26 Å³ per atom.", "Band gap (HSEsol): none, so it is a metal."]}, "run_times": {"this_calculation": ["r²SCAN single point, 14 runs: from 1 s (2 atoms, 2,048 k-points, light settings) to 11 s (2 atoms, 2,048 k-points, spin-polarised, light settings) on 4 vCPUs, summing to 72 s.", "r²SCAN relaxation, 2 runs (2 atoms): 6 s (3,456 k-points, 4 steps) and 16 s (8,788 k-points, 3 steps) on 4 vCPUs.", "HSEsol single point, 3 runs (2 atoms, 13×13×13 k-mesh): from 18 s to 62 s (spin-polarised) on 16 vCPUs (AMD EPYC), summing to 1.9 min.", "HSEsol relaxation, 2 runs (2 atoms, 13×13×13 k-mesh, 4 steps): 72 s and 4.0 min (spin-polarised) on 16 vCPUs (AMD EPYC).", "Together these used 2.0 vCPU-hours."]}}